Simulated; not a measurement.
{"formula": "VO(OH)2", "space_group": "C2/c", "property": "magnetic ground state among collinear orders", "method": {"name": "r²SCAN+U+rVV10 (U = 1 eV on V)", "program": "dft", "known_error": "On oxides and halides with a U in our tests, it told rightly whether a magnet has a net moment or is an antiferromagnet in 158 of 184, missed measured ordered moments by 0.3 μB on average, and gave an order to 10 of 11 that really have none. Its competing phases and elements may have used one too. Put on one zero, their energies agreed within 0.13 meV per atom in nine of ten, but about one magnetic run in fifty ended in another state."}, "notes": ["The moments are spins alone, and a site's is that within a sphere whose radius is about 0.4 of its atom's shortest bond.", "A label such as O1 counts that element's sites, in the structure's order.", "A U can give moments to a compound with one d electron that really has none, as it does the metal SrVO₃, and VO₂, whose ions really pair."], "caution": "Some of these results are doubtful; see the notes after them.", "structure": {"cell": {"a": 10.465, "b": 3.845, "c": 6.004, "beta": 124.03}, "sites": [["V", "4e", 0, 0.0841, 0.25], ["O", "4e", 0, 0.5071, 0.25], ["O", "8f", 0.1484, 0.002, 0.1455], ["H", "8f", 0.2251, 0.1898, 0.7387]], "relaxed_in": "r²SCAN+U+rVV10 (U = 1 eV on V)", "starting_structure": "a calculated one from the Materials Project"}, "values": {"magnetic_order": "ferromagnetic", "kind_of_order_is_decided_in_this_method": false, "net_moment_μB_per_formula_unit": 1.0, "magnetisation_T": 0.23, "site_moments_μB": {"V": 0.74, "O1": -0.12}, "list_of_orders": [{"order": "parallel spins", "energy_meV_per_magnetic_atom": 0}, {"order": "spins opposed in none of the V–V pairs at 3.07 Å, none at 3.84 Å, all at 4.52 Å and all at 5.57 Å", "energy_meV_per_magnetic_atom": 0.5}, {"order": "spins opposed in none of the V–V pairs at 3.07 Å, all at 3.84 Å, half at 4.52 Å and half at 5.57 Å", "energy_meV_per_magnetic_atom": 0.5}, {"order": "spins opposed in half of the V–V pairs at 3.07 Å, none at 3.84 Å, none at 4.52 Å and half at 5.57 Å", "energy_meV_per_magnetic_atom": 1.2}, {"order": "spins opposed in all of the V–V pairs at 3.07 Å, none at 3.84 Å, all at 4.52 Å and none at 5.57 Å", "energy_meV_per_magnetic_atom": 3.3}]}, "ground_state": {"method": "r²SCAN+U+rVV10", "program": "dft", "energy_above_hull_meV_per_atom": 0}, "notes_on_the_results": {"notes": ["By their coarse meshes of k-points, the list's energies can be several meV off.", "The magnetic order is undecided, since the lowest states are too close to rank with confidence. One of them has opposed spins and no net moment, and the values are for another.", "No state is clearly lower than this one, of those found from 12 collinear starts. The list's distances and energies, per V, are from rougher runs with fewer k-points, on the structure relaxed from parallel spins. With the two compared states relaxed and with the full k-points, the best other state (spins opposed in half of the pairs at 3.07 Å, none at 3.84 Å, half at 4.52 Å and all at 5.57 Å) lies 0.2 meV per V lower. That is so slight that parallel spins are shown by convention. The gap depends on the order: in r²SCAN+U+rVV10 and on the same k-points, another state, with opposed spins and no net moment, has a gap that is 0.28 eV wider. In the rougher runs, an opposed order at +1.5 meV per V has a gap in r²SCAN+U+rVV10 that is 0.38 eV wider than parallel spins'. The list leaves out further states, from +1.2 up.", "The electrons with a U may settle in several states, and this is the lowest that a search found in this cell."]}}